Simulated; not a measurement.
{"formula": "MgAu5Zn", "space_group": "P4/mmm", "property": "electric field gradients and quadrupole couplings", "method": {"name": "r²SCAN", "program": "dft", "known_error": "These runs use's own PAW data, which differ from the ground state's."}, "notes": ["The gradients are for atoms at rest. Vzz is the tensor's principal value of largest size. A coupling is the size of eQVzz/h, for the isotope's tabulated quadrupole moment Q (Stone, IAEA, INDC(NDS)-0833, 2021). A site's number counts its element's sites in the structure's order.", "Spin–orbit coupling is left out, which can move the gradients at and beside Au. In our tests it moved some heavy elements' by next to nothing, and Bi's in Bi₂Se₃ by over half."], "caution": "Some of these results are doubtful; see the notes after them.", "structure": {"cell": {"a": 4.097, "c": 7.422}, "sites": [["Mg", "1a", 0, 0, 0], ["Au", "1c", 0.5, 0.5, 0], ["Au", "4i", 0, 0.5, 0.2786], ["Zn", "1b", 0, 0, 0.5]], "relaxed_in": "r²SCAN", "starting_structure": "a calculated one from the Alexandria database"}, "values": {"sites": {"Mg": {"Vzz_1e21_V_per_m2": -0.04, "asymmetry": 0.0, "isotope": "25Mg", "quadrupole_coupling_size_MHz": 0.195, "highest_NQR_line_MHz": 0.058}, "Au1": {"Vzz_1e21_V_per_m2": -12.2, "asymmetry": 0.0, "Vzz_axis": "along c", "isotope": "197Au", "quadrupole_coupling_size_MHz": 161, "highest_NQR_line_MHz": 80.6}, "Au2": {"Vzz_1e21_V_per_m2": 7.91, "asymmetry": 0.25, "Vzz_axis": "along c", "isotope": "197Au", "quadrupole_coupling_size_MHz": 105, "highest_NQR_line_MHz": 52.8}, "Zn": {"Vzz_1e21_V_per_m2": -1.65, "asymmetry": 0.0, "isotope": "67Zn", "quadrupole_coupling_size_MHz": 4.86, "highest_NQR_line_MHz": 1.46}}}, "ground_state": {"method": "r²SCAN", "program": "dft", "energy_above_hull_meV_per_atom": 58, "magnetic_order": "none"}, "notes_on_the_results": {"notes": ["At Au2, a coarser mesh of k-points changes the gradient by 8%.", "By Löwdin's projections in the DFT code, Au1's d orbitals hold 9.81 electrons, and dxy + dx²−y² − (dxz + dyz)/2 − dz² is +0.01, with z along the axis of Vzz; Au2's d orbitals hold 9.79 electrons, and dxy + dx²−y² − (dxz + dyz)/2 − dz² is −0.01, with z along the axis of Vzz. These counts move charge from anions to cations, so they compare only between sites with like neighbours, and to about 0.03 electron. A positive imbalance makes Vzz more positive, but uneven p orbitals, which aren't counted, often outweigh it.", "The gradient at Au1 and Au2 is less sure than the known error says. Those of linear gold(I) were 11 to 38% too small, and those of square-planar gold(III) up to 1.9 mm/s off, most of all where the measured one is near zero.", "At Mg and Zn, a coarser mesh of k-points may change the gradient by up to a quarter, or by 0.04 × 10²¹ V/m² where it is small."]}, "run_times": {"this_property": ["r²SCAN single point with electric field gradients (7 atoms, 3,150 k-points): 51 s on 4 vCPUs (Intel Xeon).", "r²SCAN single point with electric field gradients on a coarser k-mesh as a check (7 atoms, 1,452 k-points): 54 s on 4 vCPUs (Intel Xeon).", "r²SCAN single point (7 atoms, 720 k-points): 23 s on 4 vCPUs (Intel Xeon).", "Together these used 8.5 vCPU-minutes."]}}